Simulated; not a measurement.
{"formula": "BeSiN2", "space_group": "Pna2_1", "property": "elastic stiffness", "method": {"name": "r²SCAN, from the stresses under strains of about 1% with the atoms relaxed, at 0 K", "program": "dft", "known_error": "In our tests of r²SCAN on semiconductors and insulators without moments, the bulk modulus was typically 6% from the measured one (167 crystals), and the shear modulus 4%, mostly too high (57)."}, "notes": ["The constants are the independent ones, in Voigt's notation, with x along a and y in the plane of a and b.", "The first three moduli are a polycrystal's, as Hill's means of Reuss's and Voigt's bounds, and they give the sound speeds and the Debye temperature. The hydrostatic bulk modulus is a single crystal's, in the limit of zero pressure. The minimum conductivity is Cahill's estimate of what vibrations alone would carry in the same solid fully disordered, at high temperature, and isn't the crystal's.", "An elastically stable crystal can still have unstable vibrations.", "The remaining notes are on the crystal's structure and ground state.", "The gap in r²SCAN is typically 20 to 30% too narrow, by our tests."], "values": {"bulk_modulus_GPa": 236, "shear_modulus_GPa": 188, "young_modulus_GPa": 446, "poisson_ratio": 0.19, "elastically_stable": true, "elastic_constants_GPa": {"C11": 527, "C12": 125, "C13": 79.2, "C22": 490, "C23": 78.3, "C33": 542, "C44": 168, "C55": 160, "C66": 196}, "density_g_per_cm3": 3.24, "hydrostatic_bulk_modulus_GPa": 236, "bulk_modulus_bounds_GPa": [236, 236], "shear_modulus_bounds_GPa": [186, 190], "universal_anisotropy_index": 0.09, "bulk_over_shear_modulus": 1.25, "young_moduli_along_x_y_z_GPa": [489, 454, 522], "linear_compressibilities_along_x_y_z_per_TPa": [1.33, 1.47, 1.44], "longitudinal_sound_speed_km_per_s": 12.2, "transverse_sound_speed_km_per_s": 7.61, "mean_sound_speed_km_per_s": 8.39, "debye_temperature_K": 1232, "minimum_lattice_thermal_conductivity_W_per_m_K": 3.7}, "measured": ["Measured: density 3.24 g/cm³ (298 K, X-ray)."], "structure": {"cell": {"a": 4.971, "b": 5.741, "c": 4.673}, "sites": [["Be", "4a", 0.083, 0.1252, 0], ["Si", "4a", 0.0851, 0.625, -0.0003], ["N", "4a", 0.0847, 0.1281, 0.3795], ["N", "4a", 0.079, 0.6221, 0.374]], "relaxed_in": "r²SCAN", "starting_structure": "a measured one from the Crystallography Open Database"}, "ground_state": {"method": "r²SCAN", "program": "dft", "energy_above_hull_meV_per_atom": 0, "magnetic_order": "none"}, "run_times": {"this_property": ["r²SCAN relaxation in a fixed cell for the elastic constants, 6 runs (16 atoms, 150 k-points, 5 steps): 18 to 34 s each on 16 vCPUs, summing to 2.5 min."]}}